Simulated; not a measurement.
{"formula": "Ca3Cd2O5", "space_group": "C2/m", "property": "effective masses", "method": {"name": "r²SCAN without spin–orbit coupling or phonons, as the bare bands' conductivity masses, averaged over each edge's carriers at 300 K", "program": "The DFT code and BoltzTraP2 26.3.1", "known_error": "In our tests against HSE06 with spin–orbit coupling, r²SCAN's mean masses were 8% off for the electrons of 12 semiconductors and 13% off for the holes of nine, which were mostly too light."}, "notes": ["A carrier's mass is the harmonic mean over directions.", "The distance to the next band is the least at one k-point, among the states within 0.1 eV of the edge.", "Values are capped at 50 mₑ. A heavier mass is only rough, and the interpolation's noise can make it far too light.", "Coordinates of k are in the reciprocal axes of the conventional cell.", "The remaining notes are on the crystal's structure and ground state.", "The gap of an oxide of Zn, Cd, In or tetravalent Sn in r²SCAN is often half the real one."], "values": {"electron_mass_mₑ": 0.35, "electron_masses_by_direction_mₑ": {"at 17° from the normal to the bc plane": 0.31, "at 17° from c": 0.36, "along b": 0.37}, "electron_density_of_states_mass_mₑ": 0.34, "effective_density_of_conduction_states_at_300_K_per_cm3": 5e+18, "conduction_bottom_at": "Γ", "distance_to_the_next_conduction_band_eV": 1.89, "hole_mass_mₑ": 1.9, "hole_masses_by_direction_mₑ": {"along b": 0.68, "at 12° from [101]": 16, "at 13° from [10−1]": "over 50"}, "hole_density_of_states_mass_mₑ": 7.4, "effective_density_of_valence_states_at_300_K_per_cm3": 5e+20, "valence_top_at": "zone-boundary point k = (0.5, 0.5, 0.5)", "distance_to_the_next_valence_band_eV": 0.0}, "structure": {"cell": {"a": 10.58, "b": 4.764, "c": 10.652, "beta": 89.95}, "sites": [["Ca", "4i", 0.0492, 0, 0.3515], ["Ca", "4i", 0.1482, 0, 0.0495], ["Ca", "4i", 0.2496, 0, 0.7474], ["Cd", "4i", 0.3497, 0, 0.4487], ["Cd", "4i", 0.4489, 0, 0.1491], ["O", "4i", 0.0505, 0, 0.8493], ["O", "4i", 0.1508, 0, 0.5493], ["O", "4i", 0.248, 0, 0.2492], ["O", "4i", 0.349, 0, 0.9487], ["O", "4i", 0.4513, 0, 0.6497]], "relaxed_in": "r²SCAN", "starting_structure": "a calculated one from the Open Quantum Materials Database"}, "ground_state": {"method": "r²SCAN", "program": "dft", "energy_above_hull_meV_per_atom": 0, "magnetic_order": "none"}, "notes_on_the_results": {"notes": ["Holes, whose edge lies at the zone-boundary point k = (0.5, 0.5, 0.5): 0.68 mₑ along b, 16.4 at 12° from [101] and 76 at 13° from [10−1], with a harmonic mean of 1.95. Their density-of-states mass, with all bands and valleys, is 7.35 mₑ. At the edge's own wavevector, the next band lies 0.04 eV lower. Among the states within 0.1 eV of the edge, that vertical distance falls to zero."]}, "run_times": {"this_property": ["r²SCAN single point with band energies, 6 runs (20 atoms, 50 k-points): from 6 s (bands at 60 k-points) to 25 s (bands at 320 k-points) on 16 vCPUs, summing to 88 s.", "BoltzTraP2, band interpolation and Boltzmann transport (20 atoms, 7 bands, 705 irreducible k-points): 27 s on 4 vCPUs (Intel Xeon).", "Together these used 25 vCPU-minutes."]}}